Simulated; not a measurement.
{"series": "β-hydride elimination, as the crystal changes (reaction: Ga(C₂H₅)₂* → GaC₂H₅* + H* + C₂H₄(g); face: (001)-2×1; cover of the other sites: none; site: the two atoms of one dimer; other atom's group: H)", "what_changes": "the crystal", "about": "These values are gathered from the members' own records, and the series may have further members that aren't given here. A pair of members is compared in the methods that have both. The methods disagree on it if two put it in opposite orders, each by more than any stated margin, and it's otherwise too close to tell if one is within that margin. Signs are counted likewise. A percentage is null where the mean size is within the margin. Agreement between methods doesn't show that they're right.", "quantities": [{"quantity": "the barrier from the lowest earlier minimum on the surface to the saddle, in eV", "methods_and_checks": ["Plane-wave PAW DFT on slabs in the DFT code, with no zero-point terms. A learned potential proposed the structures, r²SCAN+rVV10 converged them, and any other method is a single point on those. Too few measurements were found to check this sort of step. Against 2 barriers to ethylene's leaving from ethyl groups on Si(001), with and without Ge, with zero-point terms added and the lowest of our mechanisms for each, r²SCAN+rVV10 was off by 0.06 eV on average (3% of their mean size), and too high in 1. On the same structures the error was 0.17 eV (9%) in HSE06-D3(BJ), 0.16 eV (8%) in rev-vdW-DF2, 0.59 eV (31%) in RPBE. Both references rest on desorption peaks with an assumed prefactor, and are uncertain by about 15%. RPBE has no dispersion term, so can put a state that dispersion binds, as it does a large adsorbed molecule, far too high. The methods' agreement is therefore also counted without it."], "members": [{"member": "Ge, at the two atoms of one dimer (Ge–Ga(C₂H₅)₂ and Ge–H)", "note": "Its own record lists a doubt.", "r²SCAN+rVV10": 0.8, "HSE06-D3(BJ)": 1.06, "rev-vdW-DF2": 0.9, "RPBE": 1.0}, {"member": "Si, at the two atoms of one dimer (Si–Ga(C₂H₅)₂ and Si–H)", "note": "Its own record lists a doubt.", "r²SCAN+rVV10": 0.42, "HSE06-D3(BJ)": 0.59, "rev-vdW-DF2": 0.45, "RPBE": 0.41}], "agreement": {"margin": 0.03, "all methods but RPBE": {"on_each_member's_sign": {"agree": 2, "disagree": 0}, "on_each_pair's_order": {"agree": 1, "disagree": 0}}, "all methods": {"on_each_member's_sign": {"agree": 2, "disagree": 0}, "on_each_pair's_order": {"agree": 1, "disagree": 0}}, "HSE06-D3(BJ) against r²SCAN+rVV10": {"on_each_member's_sign": {"agree": 2, "disagree": 0}, "on_each_pair's_order": {"agree": 1, "disagree": 0}, "mean_difference": 0.215, "mean_absolute_difference_as_percent_of_the_mean_size": 35.2, "mean_absolute_difference_in_changes_between_members_as_percent_of_their_mean_size": 23.7}, "rev-vdW-DF2 against r²SCAN+rVV10": {"on_each_member's_sign": {"agree": 2, "disagree": 0}, "on_each_pair's_order": {"agree": 1, "disagree": 0}, "mean_difference": 0.065, "mean_absolute_difference_as_percent_of_the_mean_size": 10.7, "mean_absolute_difference_in_changes_between_members_as_percent_of_their_mean_size": 18.4}, "RPBE against r²SCAN+rVV10": {"on_each_member's_sign": {"agree": 2, "disagree": 0}, "on_each_pair's_order": {"agree": 1, "disagree": 0}, "mean_difference": 0.095, "mean_absolute_difference_as_percent_of_the_mean_size": 17.2, "mean_absolute_difference_in_changes_between_members_as_percent_of_their_mean_size": 55.3}}}, {"quantity": "the largest rise on the whole way from the reactants to the products, any desorption included, in eV", "methods_and_checks": ["Plane-wave PAW DFT on slabs in the DFT code, with no zero-point terms. A learned potential proposed the structures, r²SCAN+rVV10 converged them, and any other method is a single point on those. Too few measurements were found to check this sort of step. Against 2 barriers to ethylene's leaving from ethyl groups on Si(001), with and without Ge, with zero-point terms added and the lowest of our mechanisms for each, r²SCAN+rVV10 was off by 0.06 eV on average (3% of their mean size), and too high in 1. On the same structures the error was 0.17 eV (9%) in HSE06-D3(BJ), 0.16 eV (8%) in rev-vdW-DF2, 0.59 eV (31%) in RPBE. Both references rest on desorption peaks with an assumed prefactor, and are uncertain by about 15%. RPBE has no dispersion term, so can put a state that dispersion binds, as it does a large adsorbed molecule, far too high. The methods' agreement is therefore also counted without it."], "members": [{"member": "Ge, at the two atoms of one dimer (Ge–Ga(C₂H₅)₂ and Ge–H)", "note": "Its own record lists a doubt.", "r²SCAN+rVV10": 0.8, "HSE06-D3(BJ)": 1.06, "rev-vdW-DF2": 0.9, "RPBE": 1.0}, {"member": "Si, at the two atoms of one dimer (Si–Ga(C₂H₅)₂ and Si–H)", "note": "Its own record lists a doubt.", "r²SCAN+rVV10": 0.42, "HSE06-D3(BJ)": 0.59, "rev-vdW-DF2": 0.45, "RPBE": 0.41}], "agreement": {"margin": 0.03, "all methods but RPBE": {"on_each_member's_sign": {"agree": 2, "disagree": 0}, "on_each_pair's_order": {"agree": 1, "disagree": 0}}, "all methods": {"on_each_member's_sign": {"agree": 2, "disagree": 0}, "on_each_pair's_order": {"agree": 1, "disagree": 0}}, "HSE06-D3(BJ) against r²SCAN+rVV10": {"on_each_member's_sign": {"agree": 2, "disagree": 0}, "on_each_pair's_order": {"agree": 1, "disagree": 0}, "mean_difference": 0.215, "mean_absolute_difference_as_percent_of_the_mean_size": 35.2, "mean_absolute_difference_in_changes_between_members_as_percent_of_their_mean_size": 23.7}, "rev-vdW-DF2 against r²SCAN+rVV10": {"on_each_member's_sign": {"agree": 2, "disagree": 0}, "on_each_pair's_order": {"agree": 1, "disagree": 0}, "mean_difference": 0.065, "mean_absolute_difference_as_percent_of_the_mean_size": 10.7, "mean_absolute_difference_in_changes_between_members_as_percent_of_their_mean_size": 18.4}, "RPBE against r²SCAN+rVV10": {"on_each_member's_sign": {"agree": 2, "disagree": 0}, "on_each_pair's_order": {"agree": 1, "disagree": 0}, "mean_difference": 0.095, "mean_absolute_difference_as_percent_of_the_mean_size": 17.2, "mean_absolute_difference_in_changes_between_members_as_percent_of_their_mean_size": 55.3}}}, {"quantity": "the reaction energy, in eV", "methods_and_checks": ["Plane-wave PAW DFT on slabs in the DFT code, with no zero-point terms. A learned potential proposed the structures, r²SCAN+rVV10 converged them, and any other method is a single point on those. Too few measurements were found to check this sort of step. Against 2 barriers to ethylene's leaving from ethyl groups on Si(001), with and without Ge, with zero-point terms added and the lowest of our mechanisms for each, r²SCAN+rVV10 was off by 0.06 eV on average (3% of their mean size), and too high in 1. On the same structures the error was 0.17 eV (9%) in HSE06-D3(BJ), 0.16 eV (8%) in rev-vdW-DF2, 0.59 eV (31%) in RPBE. Both references rest on desorption peaks with an assumed prefactor, and are uncertain by about 15%. RPBE has no dispersion term, so can put a state that dispersion binds, as it does a large adsorbed molecule, far too high. The methods' agreement is therefore also counted without it."], "members": [{"member": "Ge, at the two atoms of one dimer (Ge–Ga(C₂H₅)₂ and Ge–H)", "note": "Its own record lists a doubt.", "r²SCAN+rVV10": 0.6, "HSE06-D3(BJ)": 0.79, "rev-vdW-DF2": 0.67, "RPBE": 0.43}, {"member": "Si, at the two atoms of one dimer (Si–Ga(C₂H₅)₂ and Si–H)", "note": "Its own record lists a doubt.", "r²SCAN+rVV10": 0.11, "HSE06-D3(BJ)": 0.2, "rev-vdW-DF2": 0.1, "RPBE": -0.32}], "agreement": {"margin": 0.03, "all methods but RPBE": {"on_each_member's_sign": {"agree": 2, "disagree": 0}, "on_each_pair's_order": {"agree": 1, "disagree": 0}}, "all methods": {"on_each_member's_sign": {"agree": 1, "disagree": 1}, "on_each_pair's_order": {"agree": 1, "disagree": 0}}, "HSE06-D3(BJ) against r²SCAN+rVV10": {"on_each_member's_sign": {"agree": 2, "disagree": 0}, "on_each_pair's_order": {"agree": 1, "disagree": 0}, "mean_difference": 0.14, "mean_absolute_difference_as_percent_of_the_mean_size": 39.4, "mean_absolute_difference_in_changes_between_members_as_percent_of_their_mean_size": 20.4}, "rev-vdW-DF2 against r²SCAN+rVV10": {"on_each_member's_sign": {"agree": 2, "disagree": 0}, "on_each_pair's_order": {"agree": 1, "disagree": 0}, "mean_difference": 0.03, "mean_absolute_difference_as_percent_of_the_mean_size": 11.3, "mean_absolute_difference_in_changes_between_members_as_percent_of_their_mean_size": 16.3}, "RPBE against r²SCAN+rVV10": {"on_each_member's_sign": {"agree": 1, "disagree": 1}, "on_each_pair's_order": {"agree": 1, "disagree": 0}, "mean_difference": -0.3, "mean_absolute_difference_as_percent_of_the_mean_size": 84.5, "mean_absolute_difference_in_changes_between_members_as_percent_of_their_mean_size": 53.1}}}]}